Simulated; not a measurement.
{"formula": "LiFeGe2O6", "space_group": "C2/c", "property": "electric field gradients and quadrupole couplings", "method": {"name": "r²SCAN+U (U = 2.5 eV on Fe)", "program": "dft", "known_error": "In our tests on 74 crystals, none a known magnet or with a U, 83 quadrupole couplings lay typically 10% from the measured ones, but small ones can be far off, and in four salts with nearly degenerate d orbitals Fe's Mössbauer splittings were mostly 1.6 to 3 times too large."}, "notes": ["The gradients are for atoms at rest. Vzz is the tensor's principal value of largest size. A coupling is the size of eQVzz/h, for the isotope's tabulated quadrupole moment Q (Stone, IAEA, INDC(NDS)-0833, 2021). A site's number counts its element's sites in the structure's order.", "The gradients are those of the magnetic state, whose order, uneven filling of the orbitals or slight distortion can give a site a gradient or an asymmetry that the structure's symmetry forbids. Where it makes a site's atoms differ, the largest is given. An NQR line leaves out the hyperfine field of that order, which would split it.", "The remaining notes are on the crystal's structure and ground state.", "In our tests on oxides, the gap in r²SCAN with a U missed measured ones by 0.5 eV on average, and was about as often too wide as too narrow.", "r²SCAN+U can choose the wrong magnetic order, or give one to a crystal that really has none."], "caution": "Some of these results are doubtful; see the notes after them.", "values": {"sites": {"Li": {"Vzz_1e21_V_per_m2": -0.124, "asymmetry": 0.29, "Vzz_axis": "towards a neighbouring O", "isotope": "7Li", "quadrupole_coupling_size_MHz": 0.12, "highest_NQR_line_MHz": 0.061}, "Fe": {"Vzz_1e21_V_per_m2": 0.91, "asymmetry": 0.17}, "Ge": {"Vzz_1e21_V_per_m2": -7.22, "asymmetry": 0.22, "isotope": "73Ge", "quadrupole_coupling_size_MHz": 34.2, "highest_NQR_line_MHz": 5.68}, "O1": {"Vzz_1e21_V_per_m2": 8.95, "asymmetry": 0.58, "isotope": "17O", "quadrupole_coupling_size_MHz": 5.54, "highest_NQR_line_MHz": 1.57}, "O2": {"Vzz_1e21_V_per_m2": 10.5, "asymmetry": 0.39, "isotope": "17O", "quadrupole_coupling_size_MHz": 6.51, "highest_NQR_line_MHz": 1.9}, "O3": {"Vzz_1e21_V_per_m2": 10.6, "asymmetry": 1.0, "isotope": "17O", "quadrupole_coupling_size_MHz": 6.56, "highest_NQR_line_MHz": 1.74}}}, "structure": {"cell": {"a": 9.68, "b": 8.848, "c": 5.223, "beta": 102.96}, "sites": [["Li", "4e", 0, 0.2361, 0.25], ["Fe", "4e", 0, 0.6019, 0.25], ["Ge", "8f", 0.2009, 0.0921, 0.7812], ["O", "8f", 0.1124, 0.4183, 0.1263], ["O", "8f", 0.1226, 0.2534, 0.63], ["O", "8f", 0.1402, 0.0639, 0.0735]], "relaxed_in": "r²SCAN+U (U = 2.5 eV on Fe)", "starting_structure": "a calculated one from the Materials Project"}, "ground_state": {"method": "r²SCAN+U", "program": "dft", "energy_above_hull_meV_per_atom": 13, "magnetic_order": "antiferromagnetic"}, "notes_on_the_results": {"notes": ["Where the asymmetry is near 1, Vzz's sign and axis say little.", "The remaining notes are on the crystal's structure and ground state.", "Another structure of this formula, a measured one (COD 9013617) in space group P2_1/c, lies 5 meV per atom below the crystal."]}, "run_times": {"this_property": ["r²SCAN+U single point with electric field gradients (20 atoms, 196 k-points, spin-polarised): 45 s on 16 vCPUs (AMD EPYC)."]}}